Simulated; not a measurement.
{"material": "amorphous SiO₂/largely crystalline HfO₂ with an oxide layer of Ac, at 3.6×10¹⁴ cations/cm²", "family": "thinner and thicker dipole layers between amorphous silica and largely crystalline hafnia", "design": {"dopant": "Ac", "codopant": null, "share": 50, "cations": 4}, "added_cations_1e14_per_cm2": {"Ac": 3.63}, "method": "Learned potentials made this structure. NEP89 quenched the two films, and PET-MAD relaxed them, and then, with every mass set to 25 u, melted the middle of the stack at 5000 K, held it at 3200 K for 4.5 ps, cooled it to 1400 K in 9 ps and then to 100 K, and relaxed it. r²SCAN at 500 eV (PAW, Γ point, dipole correction) then relaxed it for up to 12 steps, towards 0.12 eV/Å. Atoms tagged 0 stayed where the potentials put them, and those tagged 2 moved as one body. The undoped stacks' and crystalline oxides' values were calculated beforehand in the DFT code, with the same PAW files. A threshold shift is the vacuum step of a blank, which is the same stack with a layer of HfO₂, less this stack's. The blank's layer has as many cations as this one. What HSE06 adds to the blank is taken from a blank with eight. No cell was tested for whether bonds still join the silica to the hafnia.", "check_against_measurements": "At this dose the method failed its check. With La, Al and Y, mean shifts from the blank were 0.165 V off, where predicting no shift gives 0.166, though the three came out in the measured order. From the stack with no layer, which wasn't the check's zero, they were 0.05 V off. The measured values were interpolated or scaled from other doses, and the other elements and quantities are unchecked at this one. No measured shift was compared for Ac.", "limits": "There is no silicon channel, gate metal or fixed charge, and the layer was put at the interface by hand. The potentials have no explicit long-range electrostatics. PET-MAD's energies favour large dipoles more than r²SCAN's do, so it probably exaggerates differences between layers. The slab's free faces can set its gap. The melt's height is fixed by an assumed volume for each oxide, which the added thickness mostly repeats.", "note": "This is one small glass. Its step scatters from glass to glass by 0.6 to 1.2 V, depending on the layer, so only the mean of many is a prediction. A state's shares are as the DFT code divides it among the atoms, and another division would give other shares.", "zero_of_the_shifts": "The blank only adds HfO₂ to HfO₂, which should shift nothing, yet its vacuum step lies 0.21 ± 0.05 V from that of the stack with no layer, for an unknown cause. So the zero of these shifts is unsure by about that much, and those from the blank were mostly more negative than the measured ones.", "threshold_shift_of_all_cells_V": {"mean": -0.321, "standard_error": 0.074, "cells": 128, "mean_from_the_stack_with_no_layer": -0.108}, "r2SCAN": {"vacuum_step_hafnia_less_silica_eV": -0.27, "slab_gap_eV": 4.281, "highest_filled_state_shares": {"Si": 0.0, "O": 0.92, "Hf": 0.03, "Ac": 0.04}, "lowest_empty_state_shares": {"Si": 0.21, "O": 0.71, "Hf": 0.03, "Ac": 0.05}, "threshold_shift_V": -1.593, "largest_force_left_eV_per_angstrom": 0.421, "dopants": {"Ac": {"effective_coordination_number": 5.69, "oxygen_bond_angstrom": 2.521, "share_of_its_oxygens_on_Si": 0.26, "share_of_its_oxygens_on_Hf": 0.79}}, "Si_O_Si_bridges": 46, "oxygens_on_one_Si": 4, "O_O_bonds": 0}, "structure_from_the_learned_potentials": {"cell_angstrom": [10.5, 10.5, 28.0], "elements": "Si O Si O O O O O O Si O O O O Si Si O Si O Si O O O O Si O Si Si O O Si O O Si Si Si O O O Si O Si O O O Si Si Si Si O O O O O O O O O O O Si Si O O Si O O Si O O O O Hf O O O O O O O O O O O Hf Hf Hf O Hf O O O O O Hf Hf O O Hf O Hf O O O Hf O O O O Hf Hf O O Hf O O O O Hf Hf O O Hf Hf O O Hf O O Hf O O O Hf Hf O O O Hf O Hf O Hf O Ac O O O O Ac O Ac O Ac", "tags": "1110101011001010111000011000011000001001101011011110011011100010000111001111212221121112122211122121222212112221222121112112111221111221122122221111111111", "positions_angstrom": [[5.481, 9.9, 11.473], [10.125, 1.209, 10.152], [2.378, 8.476, 11.464], [9.895, 1.526, 6.088], [6.172, 2.967, 12.3], [2.95, 8.216, 5.365], [4.801, 10.092, 12.92], [3.954, 6.67, 8.79], [8.631, 2.233, 12.228], [9.7, 1.134, 11.725], [7.539, 0.433, 5.319], [5.524, 9.154, 5.29], [1.081, 7.48, 11.655], [8.316, 4.594, 7.731], [8.235, 9.08, 11.287], [4.426, 3.384, 8.613], [2.918, 1.666, 13.306], [7.23, 4.347, 8.906], [2.015, 1.864, 10.586], [0.412, 2.685, 6.63], [1.203, 8.597, 7.277], [1.874, 0.763, 8.255], [1.94, 2.366, 6.214], [7.375, 5.616, 9.922], [8.39, 5.904, 11.142], [10.326, 4.081, 6.066], [7.068, 9.426, 5.761], [8.041, 10.284, 8.36], [0.317, 2.795, 8.259], [5.102, 8.913, 10.203], [2.022, 1.164, 12.086], [9.375, 7.399, 7.311], [2.1, 6.208, 6.86], [9.219, 7.242, 5.693], [4.06, 9.236, 6.02], [2.875, 1.327, 7.065], [0.485, 1.479, 12.66], [3.12, 4.274, 8.285], [8.546, 5.795, 5.368], [7.678, 3.406, 12.85], [6.866, 9.258, 12.163], [1.636, 7.568, 6.087], [8.432, 7.494, 11.46], [5.764, 4.244, 8.26], [7.245, 3.016, 9.901], [5.978, 2.43, 10.771], [8.265, 1.59, 6.196], [4.061, 8.295, 9.068], [0.477, 6.723, 10.364], [4.598, 3.013, 10.178], [7.832, 9.739, 9.865], [0.289, 7.352, 5.16], [3.415, 0.221, 6.021], [9.918, 5.57, 10.75], [2.663, 8.629, 9.86], [9.588, 9.929, 8.024], [8.041, 4.923, 12.384], [5.851, 0.829, 10.786], [9.295, 10.075, 11.986], [7.849, 1.303, 7.775], [10.303, 8.498, 8.074], [2.657, 5.803, 8.334], [1.519, 5.944, 9.447], [7.112, 9.356, 7.393], [8.732, 4.411, 6.187], [4.313, 8.902, 7.571], [8.168, 8.371, 5.159], [0.964, 1.675, 9.302], [2.004, 10.016, 11.97], [10.327, 7.993, 9.589], [4.19, 2.051, 7.711], [7.878, 3.098, 5.694], [4.34, 9.984, 17.595], [4.163, 5.992, 19.178], [0.746, 6.025, 19.19], [7.44, 10.322, 15.181], [0.735, 4.332, 22.84], [5.952, 3.543, 16.877], [4.237, 4.333, 22.84], [0.736, 9.582, 22.841], [9.488, 1.923, 20.831], [4.206, 0.788, 19.184], [7.478, 3.381, 14.422], [7.737, 9.58, 22.84], [7.776, 10.319, 17.185], [4.156, 4.648, 17.094], [5.831, 7.219, 18.697], [4.238, 9.581, 22.84], [2.518, 7.364, 18.677], [5.988, 9.898, 21.021], [5.985, 1.925, 20.831], [9.488, 9.898, 21.02], [7.743, 0.783, 19.09], [4.205, 8.521, 18.961], [0.77, 4.832, 17.422], [2.486, 8.431, 22.411], [4.234, 7.141, 22.778], [0.592, 3.334, 18.815], [9.488, 3.181, 22.413], [2.318, 3.461, 17.078], [4.237, 5.766, 21.31], [7.739, 4.332, 22.841], [7.739, 7.14, 22.781], [4.238, 1.891, 22.787], [9.607, 7.339, 18.713], [2.487, 4.65, 21.022], [4.008, 3.978, 15.213], [2.43, 6.049, 17.092], [9.488, 4.645, 21.018], [5.987, 3.181, 22.414], [9.488, 8.43, 22.412], [7.885, 3.363, 18.596], [0.737, 7.139, 22.784], [4.238, 0.519, 21.315], [2.481, 7.177, 20.827], [2.534, 8.833, 17.099], [0.738, 1.89, 22.786], [0.878, 10.225, 15.422], [6.289, 9.017, 14.332], [0.721, 10.002, 17.474], [2.489, 1.928, 20.832], [5.889, 0.967, 17.136], [9.443, 2.186, 18.775], [2.487, 3.183, 22.415], [0.816, 0.768, 19.123], [0.815, 8.518, 18.897], [2.524, 2.166, 18.703], [5.988, 4.649, 21.022], [5.988, 7.174, 20.829], [6.083, 2.371, 18.614], [7.726, 6.488, 19.057], [2.645, 0.881, 17.104], [4.249, 3.318, 18.741], [7.738, 0.516, 21.313], [0.737, 5.768, 21.311], [6.965, 7.297, 14.732], [3.4, 7.885, 12.513], [7.737, 1.89, 22.783], [0.739, 0.518, 21.314], [9.6, 1.057, 17.096], [7.739, 5.765, 21.311], [9.49, 7.174, 20.829], [5.987, 8.431, 22.41], [2.488, 9.902, 21.023], [7.671, 5.298, 16.067], [9.73, 6.213, 17.097], [6.377, 8.947, 17.731], [10.266, 3.891, 15.974], [9.277, 8.996, 17.535], [2.643, 8.92, 14.562], [5.56, 6.184, 17.011], [1.133, 2.161, 15.22], [4.703, 9.52, 15.53], [5.274, 2.167, 14.836]]}, "structure_after_r2SCAN": {"cell_angstrom": [10.5, 10.5, 28.0], "elements": "Si O Si O O O O O O Si O O O O Si Si O Si O Si O O O O Si O Si Si O O Si O O Si Si Si O O O Si O Si O O O Si Si Si Si O O O O O O O O O O O Si Si O O Si O O Si O O O O Hf O O O O O O O O O O O Hf Hf Hf O Hf O O O O O Hf Hf O O Hf O Hf O O O Hf O O O O Hf Hf O O Hf O O O O Hf Hf O O Hf Hf O O Hf O O Hf O O O Hf Hf O O O Hf O Hf O Hf O Ac O O O O Ac O Ac O Ac", "tags": "1110101011001010111000011000011000001001101011011110011011100010000111001111212221121112122211122121222212112221222121112112111221111221122122221111111111", "positions_angstrom": [[5.502, 10.074, 11.06], [10.053, 1.217, 10.121], [2.505, 8.607, 11.594], [9.895, 1.526, 6.088], [6.15, 2.884, 12.185], [2.95, 8.216, 5.365], [4.452, 10.478, 12.146], [3.954, 6.67, 8.79], [8.618, 2.347, 12.265], [9.619, 1.2, 11.708], [7.539, 0.433, 5.319], [5.524, 9.154, 5.29], [1.299, 7.45, 11.695], [8.316, 4.594, 7.731], [8.099, 9.149, 11.362], [4.426, 3.384, 8.613], [2.81, 1.824, 13.174], [7.23, 4.463, 8.906], [1.993, 1.849, 10.519], [0.412, 2.685, 6.63], [1.203, 8.597, 7.277], [1.874, 0.763, 8.255], [1.94, 2.366, 6.214], [7.427, 5.772, 9.858], [8.362, 6.01, 11.17], [10.326, 4.081, 6.066], [7.068, 9.426, 5.761], [8.041, 10.284, 8.36], [0.317, 2.795, 8.259], [5.288, 8.897, 9.954], [1.979, 1.155, 12.016], [9.375, 7.399, 7.311], [2.1, 6.208, 6.86], [9.219, 7.242, 5.693], [4.06, 9.236, 6.02], [2.875, 1.327, 7.065], [0.443, 1.555, 12.539], [3.12, 4.274, 8.285], [8.546, 5.795, 5.368], [7.565, 3.46, 12.852], [6.646, 9.416, 12.043], [1.636, 7.568, 6.087], [8.363, 7.578, 11.609], [5.764, 4.244, 8.26], [7.328, 3.165, 9.891], [6.06, 2.458, 10.634], [8.265, 1.59, 6.196], [4.104, 8.279, 9.047], [0.558, 6.778, 10.417], [4.617, 3.004, 10.159], [7.904, 9.652, 9.836], [0.289, 7.352, 5.16], [3.415, 0.221, 6.021], [9.928, 5.721, 10.874], [2.828, 8.672, 9.99], [9.588, 9.929, 8.024], [7.91, 4.972, 12.324], [6.107, 0.891, 10.31], [9.136, 10.182, 12.041], [7.849, 1.303, 7.775], [10.303, 8.498, 8.074], [2.657, 5.803, 8.334], [1.522, 5.943, 9.452], [7.112, 9.356, 7.393], [8.732, 4.411, 6.187], [4.313, 8.902, 7.571], [8.168, 8.371, 5.159], [0.921, 1.654, 9.292], [1.769, 10.019, 11.974], [10.425, 8.031, 9.604], [4.19, 2.051, 7.711], [7.878, 3.098, 5.694], [3.484, 10.292, 17.27], [3.275, 6.304, 18.816], [-0.077, 6.36, 18.842], [6.337, 10.592, 14.829], [-0.128, 4.673, 22.5], [5.194, 3.898, 16.554], [3.373, 4.674, 22.501], [-0.127, 9.922, 22.501], [8.625, 2.264, 20.491], [3.335, 1.089, 18.869], [7.139, 3.526, 14.366], [6.873, 9.921, 22.5], [6.884, 10.599, 16.781], [3.411, 4.898, 16.768], [4.957, 7.537, 18.346], [3.374, 9.922, 22.501], [1.646, 7.701, 18.382], [5.124, 10.239, 20.681], [5.122, 2.266, 20.492], [8.624, 10.239, 20.68], [6.862, 1.084, 18.743], [3.368, 8.834, 18.66], [-0.027, 5.178, 17.008], [1.622, 8.772, 22.072], [3.37, 7.482, 22.438], [-0.327, 3.667, 18.386], [8.624, 3.522, 22.074], [1.591, 3.915, 16.952], [3.374, 6.107, 20.971], [6.876, 4.673, 22.502], [6.876, 7.48, 22.441], [3.375, 2.232, 22.448], [8.758, 7.65, 18.362], [1.623, 4.991, 20.682], [3.115, 4.044, 14.97], [1.563, 6.534, 16.601], [8.624, 4.986, 20.678], [5.124, 3.522, 22.074], [8.624, 8.771, 22.072], [7.074, 3.678, 18.279], [-0.126, 7.48, 22.445], [3.375, 0.86, 20.975], [1.618, 7.518, 20.487], [1.677, 9.212, 16.945], [-0.126, 2.231, 22.447], [0.167, 10.352, 15.144], [5.22, 9.136, 13.926], [-0.208, 10.365, 17.13], [1.625, 2.269, 20.493], [5.019, 1.287, 16.812], [8.603, 2.457, 18.425], [1.624, 3.524, 22.076], [-0.068, 1.12, 18.814], [-0.095, 8.861, 18.558], [1.696, 2.514, 18.424], [5.125, 4.99, 20.683], [5.124, 7.515, 20.489], [5.3, 2.679, 18.306], [6.864, 6.819, 18.676], [1.768, 1.248, 16.843], [3.499, 3.611, 18.451], [6.875, 0.857, 20.974], [-0.127, 6.109, 20.971], [6.14, 7.562, 14.402], [3.486, 8.15, 12.774], [6.874, 2.23, 22.443], [-0.125, 0.859, 20.974], [8.707, 1.313, 16.743], [6.876, 6.106, 20.972], [8.627, 7.515, 20.489], [5.124, 8.772, 22.071], [1.625, 10.243, 20.684], [6.879, 5.663, 15.746], [8.921, 6.544, 16.727], [5.492, 9.269, 17.407], [9.852, 4.285, 15.389], [8.364, 9.272, 17.173], [1.588, 8.492, 14.708], [4.69, 6.528, 16.642], [0.943, 2.564, 14.884], [3.689, 9.61, 15.203], [4.839, 2.377, 14.538]]}, "run_times": ["melt and quench of 2 cells with the learned potential PET-MAD, 64 runs (154 atoms): 1,925 to 4,629 s each on 4 vCPUs (AMD EPYC, Intel Xeon).", "r²SCAN relaxation, 128 runs (154 atoms): 229 to 1,231 s each on 16 vCPUs (AMD EPYC, Intel Xeon).", "HSE06 single point, 4 runs (154 atoms): 626 to 1,275 s each on 16 vCPUs (AMD EPYC)."]}